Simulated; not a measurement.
{"formula": "CeB6", "space_group": "Pm-3m", "property": "relaxed structure and ground state", "method": {"name": "PBE", "program": "dft", "in_general": "The crystal is relaxed with density functional theory in a plane-wave PAW code, using PBE, a GGA functional, with spin. DFT starts from a learned potential's guess (PET-MAD or PET-OMat) where that lies near the starting structure, and from the starting structure too where the guess goes far. A few collinear magnetic orders are tried wherever a moment survives, and the relaxation keeps the starting symmetry unless such an order lowers it. All this is at 0 K, for perfectly ordered crystals, without zero-point energy, spin–orbit coupling, a Hubbard U or long-range dispersion forces."}, "notes": ["Ce's 4f electrons are in the valence. Functionals often place such levels poorly, and we haven't tested PBE on them."], "values": {"volume_Å3_per_atom": 9.97, "density_g_per_cm3": 4.87, "formation_energy_eV_per_atom": -0.516, "band_gap_eV": 0.0, "magnetic_order": "antiferromagnetic", "net_spin_moment_μB_per_formula_unit": 0.0, "largest_atomic_spin_moment_μB": 0.72}, "structure": {"cell": {"a": 4.118}, "sites": [["Ce", "1a", 0, 0, 0], ["B", "6f", 0.1987, 0.5, 0.5]], "relaxed_in": "PBE", "starting_structure": "a measured one from the Crystallography Open Database", "before_relaxation": {"space_group": "Pm-3m", "cell": {"a": 4.141}, "sites": [["Ce", "1a", 0, 0, 0], ["B", "6f", 0.2011, 0.5, 0.5]]}}, "measured": ["Measured at 298 K: a = 4.141 Å (Tanaka and Ōnuki, Acta Crystallographica B, 2002; COD 2103136). The relaxed volume is 1.7% smaller. In the measured cell, the relaxed fractional coordinates put every atom within 0.01 Å of its measured place."], "notes_on_the_results": {"notes": ["Relaxed CeB₆: space group Pm-3m, 7 atoms in the primitive cell, 9.97 Å³ per atom, 4.87 g/cm³", "Neighbours: Ce has 24 B at 3.02 Å. B has 5 B (1 at 1.64 and 4 at 1.75 Å) and 4 Ce at 3.02 Å.", "Formation energy: −0.516 eV per atom, from fcc Ce (space group Fm-3m) and α-rhombohedral B (space group R-3m).", "Magnetism: antiferromagnetic, with no net moment. Spins are opposed in 1/3 of the Ce–Ce pairs at 4.12 Å and in 2/3 at 5.82 Å. The spins form alternating (100) layers, 4.1 Å apart. The moments within atomic spheres, whose radii are about 0.4 of each atom's shortest bond and so grow with it, are Ce ±0.72 μB.", "This is the lowest state found from five collinear starts. On the structure relaxed from parallel spins, rougher runs with fewer k-points give the states these energies in meV per Ce, by the share of Ce–Ce pairs that are opposed: this order (1/3 at 4.12 Å), −0.8; parallel, 0; 2/3 at 4.12 Å, +7.3; all at 4.12 Å, +8.6. With the full k-points, and relaxed only where that promised a gain, this state lies 5.0 meV per Ce below parallel spins. This order promised next to none, so its structure is the one to which the parallel start relaxed. The list leaves out the state without moments, which lies at +17.4.", "Band gap (PBE): none, so it is a metal. The density of states at the Fermi level, averaged over about 0.1 eV, is 0.81 per eV per atom."]}, "run_times": {"this_calculation": ["PBE single point, 9 runs: from 2 s (7 atoms, 500 k-points, light settings) to 24 s (7 atoms, 12×12×12 k-mesh, spin-polarised) on 4 vCPUs (Intel Xeon), summing to 2.0 min.", "PBE single point (14 atoms, 864 k-points, spin-polarised): 16 s on 16 vCPUs (Intel Xeon).", "PBE relaxation (7 atoms, 9×9×9 k-mesh, spin-polarised, 5 steps): 33 s on 4 vCPUs (Intel Xeon).", "PBE single point with band energies (14 atoms, 864 k-points, bands at 160 k-points, spin-polarised): 16 s on 16 vCPUs (Intel Xeon).", "Together these used 19 vCPU-minutes."]}}